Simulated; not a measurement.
{"formula": "KEuPS4", "space_group": "Pnma", "property": "electric field gradients and quadrupole couplings", "method": {"name": "r²SCAN+rVV10", "program": "dft", "known_error": "In our tests on 74 crystals, none a known magnet or with a U, 83 quadrupole couplings lay typically 10% from the measured ones, but small ones can be far off, and in four salts with nearly degenerate d orbitals Fe's Mössbauer splittings were mostly 1.6 to 3 times too large."}, "notes": ["The gradients are for atoms at rest. Vzz is the tensor's principal value of largest size. A coupling is the size of eQVzz/h, for the isotope's tabulated quadrupole moment Q (Stone, IAEA, INDC(NDS)-0833, 2021). A site's number counts its element's sites in the structure's order.", "Spin–orbit coupling is left out, which can move the gradients at and beside Eu. In our tests it moved some heavy elements' by next to nothing, and Bi's in Bi₂Se₃ by over half.", "We haven't compared a gradient at Eu with measurement, so the known error doesn't cover it.", "The gradients are those of the magnetic state, whose order, uneven filling of the orbitals or slight distortion can give a site a gradient or an asymmetry that the structure's symmetry forbids. Where it makes a site's atoms differ, the largest is given. An NQR line leaves out the hyperfine field of that order, which would split it.", "The remaining notes are on the crystal's structure and ground state.", "r²SCAN can make the volume of a compound of divalent Eu 5% too small.", "r²SCAN puts europium's filled 4f states too high, so the real gap may be much wider than r²SCAN's.", "r²SCAN+rVV10 can choose the wrong magnetic order, or give one to a crystal that really has none."], "caution": "The crystal's structure or ground state is in some doubt; see the notes after the results.", "structure": {"cell": {"a": 16.644, "b": 6.581, "c": 6.42}, "sites": [["K", "4c", 0.2115, 0.25, 0.0181], ["Eu", "4c", 0.4782, 0.25, 0.205], ["P", "4c", 0.4022, 0.25, 0.719], ["S", "4c", 0.0232, 0.25, 0.8465], ["S", "4c", 0.3319, 0.25, 0.4606], ["S", "8d", 0.1212, 0.5012, 0.4002]], "relaxed_in": "r²SCAN+rVV10", "starting_structure": "a measured one from the Crystallography Open Database"}, "values": {"sites": {"K": {"Vzz_1e21_V_per_m2": 1.72, "asymmetry": 0.27, "Vzz_axis": "towards a neighbouring S", "isotope": "39K", "quadrupole_coupling_size_MHz": 2.5, "highest_NQR_line_MHz": 1.27}, "Eu": {"Vzz_1e21_V_per_m2": -8.49, "asymmetry": 0.44, "isotope": "151Eu", "quadrupole_coupling_size_MHz": 185, "highest_NQR_line_MHz": 53.7}, "P": {"Vzz_1e21_V_per_m2": 0.92, "asymmetry": 0.56}, "S1": {"Vzz_1e21_V_per_m2": 17.3, "asymmetry": 0.03, "isotope": "33S", "quadrupole_coupling_size_MHz": 29.1, "highest_NQR_line_MHz": 14.6}, "S2": {"Vzz_1e21_V_per_m2": 18.2, "asymmetry": 0.07, "isotope": "33S", "quadrupole_coupling_size_MHz": 30.6, "highest_NQR_line_MHz": 15.3}, "S3": {"Vzz_1e21_V_per_m2": 17.5, "asymmetry": 0.04, "isotope": "33S", "quadrupole_coupling_size_MHz": 29.4, "highest_NQR_line_MHz": 14.7}}}, "ground_state": {"method": "r²SCAN+rVV10", "program": "dft", "energy_above_hull_meV_per_atom": 0, "magnetic_order": "ferromagnetic", "kind_of_order_is_decided_in_this_method": false}, "notes_on_the_results": {"notes": ["The remaining notes are on the crystal's structure and ground state.", "The magnetic order is undecided, since the lowest states are too close to rank with confidence."]}, "run_times": {"this_property": ["r²SCAN+rVV10 single point with electric field gradients (28 atoms, 60 k-points, spin-polarised): 60 s on 16 vCPUs (AMD EPYC)."]}}